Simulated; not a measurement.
{"formula": "MnF2", "space_group": "P4_2/mnm", "property": "relaxed structure and ground state", "method": {"name": "r²SCAN", "program": "VASP 6.6.1", "in_general": "The crystal is relaxed with density functional theory in VASP, a plane-wave PAW code, using r²SCAN, a meta-GGA functional, with spin. DFT starts from a learned potential's guess (PET-MAD or PET-OMat) where that lies near the starting structure, and from the starting structure too where the guess goes far. A few collinear magnetic orders are tried wherever a moment survives, and the relaxation keeps the starting symmetry unless such an order lowers it. All this is at 0 K, for perfectly ordered crystals, without zero-point energy, spin–orbit coupling, a Hubbard U or long-range dispersion forces. VASP gives the energies, forces and stresses, and our own optimiser moves the atoms and the cell, with the stress corrected for the finite cutoff.", "as_run": ["These runs have the setting PREC = Accurate, and the elements' have PREC = Normal."]}, "values": {"volume_Å3_per_atom": 13.02, "density_g_per_cm3": 3.95, "formation_energy_eV_per_atom": -2.908, "cohesive_energy_eV_per_atom": 4.54, "band_gap_eV": 3.0, "least_direct_gap_eV": 3.05, "magnetic_order": "antiferromagnetic", "net_spin_moment_μB_per_formula_unit": 0.0, "largest_atomic_spin_moment_μB": 4.22}, "structure": {"cell": {"a": 4.87, "c": 3.295}, "sites": [["Mn", "2a", 0, 0, 0], ["F", "4f", 0.304, 0.304, 0]], "relaxed_in": "r²SCAN", "starting_structure": "a measured one from the Crystallography Open Database", "before_relaxation": {"space_group": "P4_2/mnm", "cell": {"a": 4.874, "c": 3.311}, "sites": [["Mn", "2a", 0, 0, 0], ["F", "4f", 0.3053, 0.3053, 0]]}}, "measured": ["Measured at an unlisted temperature: a = 4.874 Å and c = 3.311 Å (Baur and Khan, Acta Crystallographica B, 1971; COD 9007535). The relaxed volume is 0.7% smaller. In the measured cell, the relaxed fractional coordinates put every atom within 0.01 Å of its measured place."], "notes_on_the_results": {"notes": ["Relaxed MnF₂: space group P4_2/mnm, 6 atoms in the primitive cell, 13.02 Å³ per atom, 3.95 g/cm³", "Neighbours: Mn has 6 F (2 at 2.09 and 4 at 2.13 Å) [MnF₆ octahedron, angles 79 to 101°]. F has 3 Mn (1 at 2.09 and 2 at 2.13 Å). The shortest Mn–Mn distance is 3.29 Å.", "Formation energy: −2.908 eV per atom, from antiferromagnetic δ-Mn (space group Im-3m, lower in r²SCAN than its usual form) and F₂ molecules.", "Cohesive energy: 4.54 eV per atom, from free atoms. The elements' own are Mn 3.23, F 0.84.", "Magnetism: antiferromagnetic, with no net moment. Spins are parallel out to 3.29 Å, and opposed in all of the Mn–Mn pairs at 3.82 Å and in none at 4.87 Å. The spins form alternating (100) layers, 2.4 Å apart. The moments within atomic spheres, whose radii are about 0.4 of each atom's shortest bond and so grow with it, are Mn ±4.22 μB.", "This is the lowest state found from nine collinear starts. On the structure relaxed from parallel spins, rougher runs with fewer k-points give the states these energies in meV per Mn, by the share of Mn–Mn pairs that are opposed: this order (none at 3.31 Å, all at 3.82 Å and none at 4.88 Å), −31; half at 3.31 Å, 3/4 at 3.82 Å and none at 4.88 Å, −24; none at 3.31 Å, half at 3.82 Å and all at 4.88 Å, −16.2; none at 3.31 Å, half at 3.82 Å and half at 4.88 Å, −16.0; all at 3.31 Å, half at 3.82 Å and none at 4.88 Å, −15.5; parallel, 0. With each relaxed and with the full k-points, this state lies 32 meV per Mn below parallel spins. The list leaves out further states, from −15.2 up.", "Band gap (r²SCAN): 3.00 eV, indirect, from X to Γ. The least direct gap is 3.05 eV, at Γ.", "These runs have the setting PREC = Accurate, and the elements' have PREC = Normal."]}, "run_times": {"this_calculation": ["VASP, r²SCAN single point, 14 runs (spin-polarised): from 82 s (6 atoms, 72 k-points, light settings) to 23 min (24 atoms, 18 k-points, light settings) on 4 vCPUs, summing to 94 min.", "The learned potential PET-OMat, finite-difference Hessian to precondition DFT's relaxation, 2 runs (6 atoms): 8 to 13 s each on 4 vCPUs (Intel Xeon).", "VASP, r²SCAN relaxation (6 atoms, 54 k-points, spin-polarised, 2 steps): 4.2 min on 4 vCPUs (AMD EPYC).", "VASP, r²SCAN relaxation (6 atoms, 250 k-points, spin-polarised, 2 steps): 3.2 min on 16 vCPUs (AMD EPYC).", "VASP, r²SCAN single point with band energies (6 atoms, 250 k-points, bands at 177 k-points, spin-polarised): 6.1 min on 16 vCPUs (AMD EPYC).", "Together these used 9.0 vCPU-hours."]}}